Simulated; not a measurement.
{"formula": "Ta4Pt5Zn", "space_group": "P4/mmm", "property": "relaxed structure and formation energy", "method": {"name": "r²SCAN", "program": "dft", "known_error": "On alloys and other crystals with few anions or none in our tests, it missed measured formation enthalpies by 0.05 eV per atom and volumes by 1.5% on average. Its competing phases and elements may have used any of our builds. Put on one zero, their energies agreed within 0.13 meV per atom in nine of ten, but about one magnetic run in fifty ended in another state."}, "notes": ["A learned potential took the relaxation's first steps, and DFT finished it. No distortion of lower symmetry was looked for, except any that an order of spins or orbitals brings, so the crystal may be unstable against one.", "The values with spin–orbit coupling rest on a further run, with no atom moved. All the others leave it out.", "The hull is built from a list of measured and predicted phases of these elements, in the same method. Most of those were relaxed by a learned potential and then loosely by DFT, which in a few left the potential's cell as it was.", "In our tests the cohesive energies of 22 transition metals missed by 0.4 eV per atom on average, and a compound carries its elements' errors in proportion.", "The states at the Fermi level are averaged over about 0.1 eV.", "A label such as Ta1 counts that element's sites, in the structure's order.", "The formation energy is relative to bcc Ta, fcc Pt and hcp Zn.", "Our list of phases has no other structure of this formula, so none was compared."], "structure": {"cell": {"a": 2.816, "c": 19.848}, "sites": [["Ta", "2g", 0, 0, 0.1029], ["Ta", "2g", 0, 0, 0.3088], ["Pt", "1c", 0.5, 0.5, 0], ["Pt", "2h", 0.5, 0.5, 0.2062], ["Pt", "2h", 0.5, 0.5, 0.4083], ["Zn", "1b", 0, 0, 0.5]], "relaxed_in": "r²SCAN", "before_relaxation": {"source": "a calculated one from the Alexandria database", "space_group": "P4/mmm", "cell": {"a": 2.84, "c": 19.959}, "sites": [["Ta", "2g", 0, 0, 0.1026], ["Ta", "2g", 0, 0, 0.308], ["Pt", "1c", 0.5, 0.5, 0], ["Pt", "2h", 0.5, 0.5, 0.2054], ["Pt", "2h", 0.5, 0.5, 0.4068], ["Zn", "1b", 0, 0, 0.5]]}}, "values": {"formation_energy_eV_per_atom": -0.695, "energy_above_hull_meV_per_atom": 0, "cohesive_energy_eV_per_atom": 6.86, "band_gap_eV": 0.0, "states_at_fermi_level_per_eV_per_atom": 0.37, "unenhanced_sommerfeld_coefficient_mJ_per_K2_per_mol_of_atoms": 0.87, "density_g_per_cm3": 18.61, "volume_Å3_per_atom": 15.74, "magnetic_order": "none", "formation_energy_with_spin_orbit_eV_per_atom": -0.685, "band_gap_with_spin_orbit_eV": 0.0, "states_at_fermi_level_with_spin_orbit_per_eV_per_atom": 0.37, "dimensions_of_bonding": 3, "is_polar": false, "nearest_neighbours_Å": {"Pt–Zn": 2.7, "Ta–Pt": 2.81, "Pt–Pt": 2.82, "Ta–Ta": 2.82}, "neighbours": {"Ta1": "4 Ta at 2.82 Å and 8 Pt (4 at 2.85 and 4 at 2.86 Å) [cuboctahedron]", "Ta2": "8 Pt (4 at 2.81 and 4 at 2.85 Å) and 4 Ta at 2.82 Å [cuboctahedron]", "Pt1": "4 Pt at 2.82 Å and 8 Ta at 2.85 Å [cuboctahedron]", "Pt2": "4 Pt at 2.82 Å and 8 Ta (4 at 2.85 and 4 at 2.86 Å) [cuboctahedron]", "Pt3": "4 Zn at 2.70 Å, 4 Ta at 2.81 Å and 4 Pt at 2.82 Å [cuboctahedron]", "Zn": "8 Pt at 2.70 Å and 4 Zn at 2.82 Å [cuboctahedron]"}, "shortest_distances_of_other_pairs_Å": {"Ta–Zn": 3.8}, "lowest_mixture_of_other_formulas": [{"formula": "Ta2Pt3Zn", "space_group": "P4/mmm", "share_of_atoms": 0.6, "formation_energy_eV_per_atom": -0.694, "structure_is_by_analogy": true}, {"formula": "TaPt", "space_group": "P4/mmm", "share_of_atoms": 0.4, "formation_energy_eV_per_atom": -0.69, "structure_is_by_analogy": true}], "energy_above_that_mixture_meV_per_atom": -2}, "notes_on_the_results": {"notes": ["The relaxed crystal is itself among the listed phases, one from Alexandria.", "No lower state came from starting with parallel spins."]}, "run_times": {"relaxation_and_ground_state": ["The learned potential PET-MAD, first guess at the structure, which DFT may not use (10 atoms): 12 s on 4 vCPUs (AMD EPYC).", "r²SCAN single point, 5 runs (10 atoms): from 10 s (196 k-points, light settings) to 20 s (676 k-points) on 4 vCPUs (AMD EPYC), summing to 73 s.", "r²SCAN relaxation (10 atoms, 242 k-points, 5 steps): 22 s on 4 vCPUs (AMD EPYC).", "r²SCAN single point with band energies (10 atoms, 288 k-points, bands at 155 k-points): 12 s on 16 vCPUs (AMD EPYC).", "r²SCAN single point with density of states (10 atoms, 100 k-points, 800-point k-mesh for the density of states): 18 s on 4 vCPUs (AMD EPYC).", "r²SCAN+SOC single point with density of states (10 atoms, 100 k-points, 800-point k-mesh for the density of states): 28 s on 16 vCPUs (AMD EPYC).", "Together these used 19 vCPU-minutes."]}}